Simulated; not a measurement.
{"formula": "Sr4AgZn3", "space_group": "Pmm2", "property": "surface energy and work function", "of": {"face": "(0 0 1)", "terminations": ["Sr, with Zn at 1.04 Å, Zn at 2.32 Å, Sr at 3.37 Å, Sr at 5.91 Å and Zn at 6.91 Å beneath it as cut", "Sr, with Ag at 1.00 Å beneath it as cut"]}, "method": {"name": "r²SCAN on a slab", "program": "dft", "known_error": "In our r²SCAN tests, work functions were 0.2 eV too low on average and up to 0.7 (37 faces of 16 crystals), and five elements' mean surface energies within 21% of measurement; compounds' are untested."}, "notes": ["The surface stress is rough: in our test on one face of a metal, it went from 0.8 to 1.9 N/m with the mesh and the thickness.", "The cut breaks 18.8 Sr–Sr (4.13 Å), 4.7 Sr–Ag (3.54 Å) and 4.7 Sr–Zn (3.58 Å) bonds per nm², for the two new faces together.", "The slab's two sides differ, so its energy and stress are their means, and any pair of numbers is in the order of the terminations.", "The slab is bare and stoichiometric. A learned potential (PET-OMat) chose its cut and starting positions, from which r²SCAN relaxed it, with its middle held. A reconstruction may have been missed, and no other thickness was tried."], "caution": "Some of these results are doubtful; see the notes after them.", "structure": {"cell": {"a": 4.643, "b": 4.581, "c": 11.859}, "sites": [["Sr", "1a", 0, 0, 0], ["Sr", "1b", 0, 0.5, 0.2838], ["Sr", "1c", 0.5, 0, 0.4982], ["Sr", "1d", 0.5, 0.5, 0.7858], ["Ag", "1a", 0, 0, 0.7018], ["Zn", "1b", 0, 0.5, 0.5823], ["Zn", "1c", 0.5, 0, 0.1959], ["Zn", "1d", 0.5, 0.5, 0.0873]], "relaxed_in": "r²SCAN", "starting_structure": "a calculated one from the Alexandria database", "slab": {"atoms": 8, "thickness_A": 11.9, "surface_cell": {"a": 4.58, "b": 4.64, "gamma": 90.0}}}, "values": {"mean_surface_energy_J_per_m2": 0.38, "work_function_eV": [2.39, 2.41], "mean_tensile_surface_stress_averaged_over_directions_N_per_m": 0.6, "outer_atoms_move_out_from_slab_middle_A": [{"Sr": -0.01}, {"Sr": -0.03}]}, "ground_state": {"method": "r²SCAN", "program": "dft", "energy_above_hull_meV_per_atom": 5, "magnetic_order": "none"}, "notes_on_the_results": {"notes": ["The atoms of so soft a crystal can stay where the learned potential left them, with forces under the limit, so the outer atoms' moves are unsure.", "Another cut of this face gives 0.38 J/m², as the mean of its two sides."]}, "run_times": {"this_property": ["The learned potential PET-OMat, first guess at the structure, which DFT may not use (8 atoms): 10 s on 4 vCPUs (AMD EPYC).", "The learned potential PET-OMat, screening and relaxations of candidate slabs, 3 runs (at most 112 atoms): from 25 s (1 face) to 2.7 min (12 faces) on 16 vCPUs (AMD EPYC), summing to 3.6 min.", "r²SCAN relaxation in a fixed cell, 4 runs (cell with vacuum): from 12 s (8 atoms, 64 k-points, 3 steps) to 66 s (24 atoms, 32 k-points, 4 steps) on 16 vCPUs, summing to 2.5 min.", "r²SCAN single point, 2 runs (8 atoms, 144 k-points, cell with vacuum): 57 to 58 s each on 4 vCPUs (Intel Xeon).", "r²SCAN single point, 5 runs: from 11 s (8 atoms, 840 k-points) to 63 s (24 atoms, 60 k-points, cell with vacuum) on 16 vCPUs, summing to 3.1 min.", "Together these used 2.6 vCPU-hours.", "These runs were for 4 cuts of its faces together."]}}